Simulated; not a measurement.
{"formula": "CrP4O12", "space_group": "P-1", "property": "orbital make-up of the electronic states", "method": {"name": "r²SCAN+U (U = 1 eV on Cr), with Löwdin's projections of the states", "program": "our DFT code", "known_error": "In our tests on eleven compounds of Cr to Ni, VASP's U, which acts on other orbitals than our DFT code's, gave the d states 1 to 9 points more of the valence edge, in one made the lowest empty state another band's, and moved the d states' centre up by up to 0.4 eV and the anion's p down by up to 0.6 in the five where those were compared, while another choice of orbitals often changes a share by 10 to 60% of itself."}, "notes": ["Our DFT code projects the states on free atoms' orbitals, made orthogonal by Löwdin's method, and our own script averages over energy, so counts and shares are approximate.", "A shell's centre is the mean energy of the middle 80% of its filled states, over all its element's atoms, and its marks are the means around their 10% and 90% points. Its count includes its share of the bonds, so a formally empty shell has one too.", "Energies are from the valence-band top, and states are counted down to −12 eV. A shell may have gaps between its marks, so its centre is a mean and needn't be a level. Weight in a distant band can pull a mark far out, and the centre too.", "The U lowers the filled states of the shell that it acts on and raises the empty ones, so these figures depend on its size.", "The shares of the highest filled and the lowest empty state are means over any states that are degenerate with them. Those within 0.3 eV can differ, since a flatter band nearby can outweigh that state.", "The rest of the states lies in shells that aren't named, such as most elements' outer s, or in no orbital, as between the atoms. Most metals' empty p shells aren't projected on, so their neighbours' counts and shares take in part of that weight.", "The remaining notes are on the crystal's structure and ground state.", "In our tests on oxides, the gap in r²SCAN with a U missed measured ones by 0.5 eV on average, and was about as often too wide as too narrow.", "r²SCAN+U can choose the wrong magnetic order, or give one to a crystal that really has none.", "With a U, an order of the d orbitals can distort a crystal far more than it really does."], "caution": "Some of these results are doubtful; see the notes after them.", "values": {"filled_shells": {"Cr 3d": {"electrons_per_atom": 4.0, "centre_eV": -2.78, "lower_mark_eV": -6.7, "upper_mark_eV": -0.2}, "P 3p": {"electrons_per_atom": 1.1, "centre_eV": -6.36, "lower_mark_eV": -10.4, "upper_mark_eV": -2.3}, "O 2p": {"electrons_per_atom": 4.9, "centre_eV": -3.8, "lower_mark_eV": -7.8, "upper_mark_eV": -1.2}}, "shares_within_0.3_eV_of_the_valence_band_top_percent": {"Cr 3d": 58, "O 2p": 37, "P 3p": 2, "the rest": 4}, "shares_within_0.3_eV_of_the_conduction_band_bottom_percent": {"O 2p": 52, "Cr 3d": 44, "P 3p": 1, "the rest": 3}, "shares_of_the_highest_filled_state_percent": {"Cr 3d": 54, "O 2p": 42, "P 3p": 1, "the rest": 3}, "shares_of_the_lowest_empty_state_percent": {"O 2p": 52, "Cr 3d": 43, "P 3p": 2, "the rest": 3}, "other_spins_edge_below_the_valence_band_top_eV": 0.59, "other_spins_edge_above_the_conduction_band_bottom_eV": 0.73, "top_and_bottom_have_opposite_spins": false}, "structure": {"cell": {"a": 5.157, "b": 8.868, "c": 10.716, "alpha": 69.63, "beta": 83.79, "gamma": 81.5}, "sites": [["Cr", "1a", 0, 0, 0], ["Cr", "1g", 0, 0.5, 0.5], ["P", "2i", 0.111, 0.2847, 0.0962], ["P", "2i", 0.228, 0.6167, 0.7045], ["P", "2i", 0.4571, 0.7305, 0.4385], ["P", "2i", 0.4653, 0.9877, 0.1842], ["O", "2i", 0.0061, 0.5702, 0.645], ["O", "2i", 0.0178, 0.2185, 0.0017], ["O", "2i", 0.0928, 0.7411, 0.7762], ["O", "2i", 0.185, 0.4555, 0.0479], ["O", "2i", 0.2442, 0.0351, 0.8389], ["O", "2i", 0.2518, 0.3149, 0.576], ["O", "2i", 0.2852, 0.6246, 0.4121], ["O", "2i", 0.3019, 0.9219, 0.1133], ["O", "2i", 0.3685, 0.1738, 0.1633], ["O", "2i", 0.3715, 0.7489, 0.5795], ["O", "2i", 0.3983, 0.9117, 0.3425], ["O", "2i", 0.41, 0.485, 0.7828]], "relaxed_in": "r²SCAN+U (U = 1 eV on Cr)", "starting_structure": "a calculated one from the Alexandria database"}, "ground_state": {"method": "r²SCAN+U", "program": "our DFT code", "energy_above_hull_meV_per_atom": 73, "magnetic_order": "ferromagnetic", "kind_of_order_is_decided_in_this_method": false}, "notes_on_the_results": {"notes": ["What a shell has below the lowest energy that is counted, as in the 2s bands of N, O and F, is left out, so its count can be short. That limit may run through a band here, so the marks and centres of P 3p may depend on it.", "The remaining notes are on the crystal's structure and ground state.", "The crystal's relaxation moved far from the starting structure.", "The crystal's relaxation began in space group C2/m with 34 atoms in the primitive cell, and didn't keep that symmetry.", "The magnetic order is undecided, since an order that lay near or below parallel spins in rougher runs has no final run on this structure.", "The electrons with a U may settle in several states, and this is the lowest that a search found in this cell."]}, "run_times": {"this_property": ["Our DFT code, r²SCAN+U single point with density of states (34 atoms, 72 k-points, 462-point k-mesh for the density of states, spin-polarised): 4.0 min on 16 vCPUs (AMD EPYC)."]}}